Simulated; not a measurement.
{"formula": "CdZr4(PO4)6", "space_group": "R-3", "property": "Seebeck coefficient against doping and temperature", "of": {"carriers": "holes"}, "method": {"name": "Boltzmann equation at a constant relaxation time, on HSE06's bands with spin–orbit coupling, as our own script fitted them to its levels and r²SCAN's", "program": "The DFT code and BoltzTraP2 26.3.1", "known_error": "In our only tests with gaps over 1 eV in r²SCAN, on three oxides and TiCoSb, whose gaps reach 2.2 eV, it fell short of all 14 measured coefficients, typically by a third."}, "notes": ["BoltzTraP2 interpolated the bands from 38 k-points that symmetry leaves distinct, and misses further points near the edges by about 2 meV.", "Each mass is that of one parabolic band with as many holes and the same conductivity or Seebeck coefficient.", "The values without an axis are for grains of all orientations side by side.", "While one sign of carrier conducts, the coefficient depends on how the relaxation time changes with energy, and not on its length. The second set of values has scattering in proportion to the density of states, which in doped crystals missed measurements by more, nearly always falling short, and sometimes had the wrong sign.", "The highest power factor is sought among the dopings of 10¹⁷ to 10²¹ per cm³ that give the coefficient the carriers' own sign, and leave the Fermi level within 0.5 eV of the gap.", "Doping only moves the Fermi level in the static crystal's bands, which is crude at 10²¹ per cm³. Phonon drag and polarons are left out, and whether the crystal can be so doped or so heated isn't calculated.", "The remaining notes are on the crystal's structure and ground state.", "The gap in r²SCAN is typically 20 to 30% too narrow, by our tests."], "values": {"net_doping_per_cm3": [1e+18, 1e+19, 1e+20, 1e+21], "seebeck_coefficient_microvolt_per_K": {"300 K": [624, 426, 229, 51], "600 K": [712, 514, 316, 127], "900 K": [765, 567, 369, 176]}, "seebeck_coefficient_with_scattering_by_density_of_states_microvolt_per_K": {"300 K": [587, 389, 193, -2], "600 K": [673, 474, 276, 80], "900 K": [726, 527, 329, 132]}, "seebeck_coefficient_by_axis_microvolt_per_K": {"a": {"300 K": [623, 425, 227, 44], "600 K": [706, 508, 310, 119], "900 K": [759, 560, 362, 168]}, "c": {"300 K": [655, 458, 277, 194], "600 K": [804, 606, 410, 221], "900 K": [837, 639, 441, 243]}}, "conductivity_over_relaxation_time_1e18_per_ohm_m_s": {"300 K": [0.0091, 0.09, 0.86, 4.6], "600 K": [0.0037, 0.037, 0.36, 2.5], "900 K": [0.002, 0.02, 0.2, 1.6]}, "conductivity_over_relaxation_time_by_axis_1e18_per_ohm_m_s": {"a": {"300 K": [0.013, 0.13, 1.2, 6.5], "600 K": [0.0052, 0.052, 0.5, 3.5], "900 K": [0.0028, 0.027, 0.27, 2.2]}, "c": {"300 K": [0.00084, 0.0083, 0.077, 0.69], "600 K": [0.00064, 0.0064, 0.063, 0.6], "900 K": [0.00051, 0.0051, 0.051, 0.48]}}, "fermi_level_below_the_valence_band_top_eV": {"300 K": [-0.13, -0.07, -0.01, 0.08], "600 K": [-0.34, -0.22, -0.1, 0.03], "900 K": [-0.58, -0.4, -0.22, -0.03]}, "conductivity_mass_in_electron_masses": {"300 K": [3.1, 3.1, 3.3, 6.1], "600 K": [7.6, 7.6, 7.9, 11], "900 K": [14, 14, 14, 18]}, "seebeck_mass_in_electron_masses": {"300 K": [2.8, 2.7, 2.6, 1.7], "600 K": [2.7, 2.7, 2.7, 2.4], "900 K": [2.7, 2.7, 2.7, 2.6]}, "highest_power_factor_over_relaxation_time_1e10_W_per_m_K2_s": {"300 K": 4.7, "600 K": 5.0, "900 K": 5.0}, "doping_at_that_power_factor_per_cm3": {"300 K": 2e+20, "600 K": 4e+20, "900 K": 8e+20}, "seebeck_coefficient_at_that_power_factor_microvolt_per_K": {"300 K": 187, "600 K": 197, "900 K": 198}, "gap_of_these_bands_eV": 5.87}, "structure": {"cell": {"a": 8.901, "c": 22.205}, "sites": [["Cd", "3a", 0, 0, 0], ["Zr", "6c", 0, 0, 0.1479], ["Zr", "6c", 0, 0, 0.3643], ["P", "18f", 0.0113, 0.2936, 0.7463], ["O", "18f", 0.0123, 0.1974, 0.8037], ["O", "18f", 0.0259, 0.202, 0.6909], ["O", "18f", 0.028, 0.208, 0.4133], ["O", "18f", 0.0245, 0.8379, 0.9196]], "relaxed_in": "r²SCAN", "starting_structure": "a calculated one from the Materials Project"}, "ground_state": {"method": "r²SCAN", "program": "dft", "energy_above_hull_meV_per_atom": 0, "magnetic_order": "none"}, "notes_on_the_results": {"notes": ["The bands are r²SCAN's, corrected by a fit to HSE06's own levels at 34 k-points. Near the edges the fit misses a point that is left out of it by about 2 meV, on average.", "The bands have a gap of 5.87 eV, against a gap of 4.65 eV in r²SCAN with spin–orbit coupling.", "Within 0.3 eV of their top, the valence bands have maxima at Γ (one valley), at a point near k = (0.25, −0.23, 0.17) (one valley, 0.12 eV lower), at Γ (one valley, 0.16 eV lower), at a point near k = (0, 0, 0.75) (2 valleys, 0.24 eV lower) and further off at other points. Here k is in the reciprocal axes of the conventional cell. Valleys with a barrier of under 15 meV between them count as one."]}, "run_times": {"this_property": ["r²SCAN+SOC single point with band energies, 4 runs (35 atoms, 25 k-points): from 10 s (bands at 4 k-points) to 1.9 min (bands at 52 k-points) on 16 vCPUs, summing to 3.6 min.", "Gaussian-process model of a hybrid's correction to the bands, 3 runs: 1 to 2 s each on 4 vCPUs (AMD EPYC), summing to 5 s.", "HSE06+SOC single point with band energies, 5 runs (35 atoms, 2×2×2 k-mesh, bands at 6 k-points, light settings): 2.1 to 2.8 min each on 32 vCPUs (Intel Xeon), summing to 13 min.", "BoltzTraP2, band interpolation and Boltzmann transport (35 atoms, 25 bands, 38 irreducible k-points): 7 s on 4 vCPUs (AMD EPYC).", "BoltzTraP2, band interpolation and search for valleys (35 atoms, 25 bands, 38 irreducible k-points): 2 s on 4 vCPUs (AMD EPYC).", "Together these used 7.7 vCPU-hours."]}}